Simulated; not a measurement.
{"formula": "InAl3N4", "space_group": "Cm", "property": "orbital make-up of the electronic states", "method": {"name": "r²SCAN, with Löwdin's projections of the states", "program": "our DFT code", "known_error": "In our tests on 61 crystals, our DFT code and VASP agreed within 0.05 eV on a centre and 1 point on a share nine times in ten, but another choice of orbitals often changes a share by 10 to 60% of itself, and typically moves a centre by 0.1 eV, or by 0.3 for an early metal's d and 0.7 for a metal's p."}, "notes": ["Our DFT code projects the states on free atoms' orbitals, made orthogonal by Löwdin's method, and our own script averages over energy, so counts and shares are approximate.", "A shell's centre is the mean energy of the middle 80% of its filled states, over all its element's atoms, and its marks are the means around their 10% and 90% points. Its count includes its share of the bonds, so a formally empty shell has one too.", "What a shell has below the lowest energy that is counted, as in the 2s bands of N, O and F, is left out, so its count can be short.", "Energies are from the valence-band top, and states are counted down to −12 eV, or −17 for In 5s. A shell may have gaps between its marks, so its centre is a mean and needn't be a level. Weight in a distant band can pull a mark far out, and the centre too.", "The shares of the highest filled and the lowest empty state are means over any states that are degenerate with them. Those within 0.3 eV can differ, since a flatter band nearby can outweigh that state.", "These states are calculated without spin–orbit coupling, which would split In 5p.", "The remaining notes are on the crystal's structure and ground state.", "The gap in r²SCAN is typically 20 to 30% too narrow, by our tests."], "caution": "Some of these results are doubtful; see the notes after them.", "values": {"filled_shells": {"In 5s": {"electrons_per_atom": 0.7, "centre_eV": -5.99, "lower_mark_eV": -14.8, "upper_mark_eV": -2.4}, "In 5p": {"electrons_per_atom": 1.0, "centre_eV": -2.92, "lower_mark_eV": -6.7, "upper_mark_eV": -0.7}, "Al 3p": {"electrons_per_atom": 0.8, "centre_eV": -3.28, "lower_mark_eV": -5.5, "upper_mark_eV": -1.5}, "N 2p": {"electrons_per_atom": 4.5, "centre_eV": -2.56, "lower_mark_eV": -5.2, "upper_mark_eV": -0.8}}, "shares_within_0.3_eV_of_the_valence_band_top_percent": {"N 2p": 90, "In 5p": 5, "Al 3p": 1, "the rest": 4}, "shares_within_0.3_eV_of_the_conduction_band_bottom_percent": {"In 5s": 23, "N 2p": 12, "Al 3p": 2, "In 5p": 2, "the rest": 60}, "shares_of_the_highest_filled_state_percent": {"N 2p": 92, "In 5p": 3, "Al 3p": 1, "the rest": 4}, "shares_of_the_lowest_empty_state_percent": {"In 5s": 25, "N 2p": 8, "the rest": 67}}, "structure": {"cell": {"a": 11.774, "b": 3.202, "c": 5.575, "beta": 117.84}, "sites": [["In", "2a", 0, 0, 0], ["Al", "2a", 0.2443, 0, 0.5813], ["Al", "2a", 0.4968, 0, 0.5036], ["Al", "2a", 0.7546, 0, 0.0932], ["N", "2a", 0.2037, 0, 0.2049], ["N", "2a", 0.4232, 0, 0.734], ["N", "2a", 0.6861, 0, 0.6944], ["N", "2a", 0.9375, 0, 0.2983]], "relaxed_in": "r²SCAN", "starting_structure": "an ordered model of a disordered alloy, made by putting other elements into a structure from the Materials Project or the Crystallography Open Database and relaxing it with the learned potential PET-OMat"}, "ground_state": {"method": "r²SCAN", "program": "our DFT code", "energy_above_hull_meV_per_atom": 85, "magnetic_order": "none"}, "notes_on_the_results": {"notes": ["The rest of the states lies in shells that aren't named, such as most elements' outer s, or in no orbital, as between the atoms. At the conduction-band bottom it is so large that the named shells are a poor description."]}, "run_times": {"this_property": ["Our DFT code, r²SCAN single point with density of states (8 atoms, 320 k-points, 3,564-point k-mesh for the density of states): 16 s on 16 vCPUs (AMD EPYC)."]}}